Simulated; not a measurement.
{"formula": "C16H8Br2O4", "space_group": "C2/c", "property": "Bader charges", "method": {"name": "r²SCAN+rVV10, with Bader's analysis of the density", "program": "our DFT code", "known_error": "In our tests on over 100 crystals, our DFT code's and VASP's mean charges of an element differed by 0.01 e in the median, and by about 0.3 e at most, in perchlorates, where our DFT code's match a calculation with all the electrons."}, "notes": ["Sites are numbered by element in the order of the structure's list, and are given only where an element's atoms differ by 0.05 e or more.", "A Bader charge is not an oxidation state: in a salt it's usually smaller, and in an alloy it also counts how the atoms share the space.", "Our own script averages the atoms' charges, and gives any maximum of the density on a bond between two like atoms of a non-metal or metalloid to those atoms.", "The remaining notes are on the crystal's structure and ground state.", "In a crystal of molecules, the gap in r²SCAN+rVV10 was typically 35 to 45% narrower than by G₀W₀ in our tests."], "structure": {"cell": {"a": 13.168, "b": 7.733, "c": 14.031, "beta": 107.39}, "sites": [["C", "8f", 0.0016, 0.0649, 0.1289], ["C", "8f", 0.0374, 0.2241, 0.097], ["C", "8f", 0.0399, 0.2274, 0.7236], ["C", "8f", 0.0423, 0.3416, 0.4179], ["C", "8f", 0.0603, 0.0948, 0.6586], ["C", "8f", 0.0999, 0.1003, 0.3705], ["C", "8f", 0.1125, 0.3544, 0.727], ["C", "8f", 0.1442, 0.1542, 0.6298], ["H", "8f", 0.0509, 0.4748, 0.4412], ["H", "8f", 0.1295, 0.4756, 0.7666], ["H", "8f", 0.1597, 0.0261, 0.3506], ["H", "8f", 0.186, 0.1051, 0.5803], ["O", "8f", 0.127, 0.2668, 0.3982], ["O", "8f", 0.1761, 0.3117, 0.6703], ["Br", "8f", 0.1693, 0.2676, 0.0769]], "relaxed_in": "r²SCAN+rVV10", "starting_structure": "a measured one from the Crystallography Open Database"}, "values": {"mean_charges_e": {"C": 0.23, "H": 0.13, "O": -1.15, "Br": -0.05}, "charges_of_unlike_sites_e": {"C1": 0.05, "C2": -0.06, "C3": 0.03, "C4": 0.48, "C5": 0.03, "C6": 0.44, "C7": 0.43, "C8": 0.44}, "mean_basin_volumes_Å3": {"C": 10.1, "H": 6.0, "O": 14.8, "Br": 34.9}}, "ground_state": {"method": "r²SCAN+rVV10", "program": "our DFT code", "energy_above_hull_meV_per_atom": 394, "magnetic_order": "none"}, "notes_on_the_results": {"notes": ["The remaining notes are on the crystal's structure and ground state.", "Its volume ends 5% smaller than in the measured structure from which it began. The calculation leaves out thermal and zero-point expansion."]}, "run_times": {"this_property": ["Our DFT code, r²SCAN+rVV10 single point with Bader charges (60 atoms, 64 k-points): 26 s on 16 vCPUs (AMD EPYC)."]}}